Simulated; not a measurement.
{"formula": "CrCmOS2", "space_group": "C2/m", "property": "relaxed structure and formation energy", "method": {"name": "r²SCAN", "program": "dft", "known_error": "On compounds of Pa to Cm in our tests, with or without rVV10, it missed over 50 measured formation enthalpies by 0.07 to 0.08 eV per atom and 147 volumes by 2.2% on average."}, "notes": ["DFT took every step of the relaxation. No distortion of lower symmetry was looked for, except any that an order of spins or orbitals brings, so the crystal may be unstable against one.", "The values with spin–orbit coupling rest on a further run, with no atom moved and the spins started along c. All the others leave it out. With Pa to Cm we haven't tested the coupling's effect on the formation energy against measurement, and it can differ much between functionals and between programs.", "The hull is built from a list of measured and predicted phases of these elements, in the same method. Most of those were relaxed by a learned potential and then loosely by DFT, which in a few left the potential's cell as it was.", "In our tests the cohesive energies of 22 transition metals missed by 0.4 eV per atom on average, and a compound carries its elements' errors in proportion.", "In our tests the cohesive energies of Th to Cm missed by up to 1 eV per atom.", "The density takes Cm's mass number as 247.", "A label such as Cr1 counts that element's sites, in the structure's order.", "Our list of phases has no other structure of this formula, so none was compared.", "Nearly all the compounds of Cm from which the hull is built are copies of like elements' compounds, so a missing competing phase is likelier than usual.", "Curium has no stable isotope, so this crystal is radioactive.", "Its gap is called direct or indirect in the zone of the magnetic cell, which is twice as large as the crystal's primitive cell and folds its bands.", "r²SCAN can choose the wrong magnetic order, or give one to a crystal that really has none."], "caution": "Some of these results are doubtful; see the notes after them.", "values": {"formation_energy_eV_per_atom": -2.168, "energy_above_hull_meV_per_atom": 0, "cohesive_energy_eV_per_atom": 5.37, "band_gap_eV": 0.77, "gap_is_direct": false, "least_direct_gap_eV": 1.21, "density_g_per_cm3": 7.63, "volume_Å3_per_atom": 16.5, "magnetic_order": "antiferromagnetic", "kind_of_order_is_decided_in_this_method": false, "net_moment_μB_per_formula_unit": 0.0, "formation_energy_with_spin_orbit_eV_per_atom": -2.156, "band_gap_with_spin_orbit_eV": 0.76, "dimensions_of_bonding": 3, "is_polar": false, "nearest_neighbours_Å": {"Cr–O": 1.96, "Cm–O": 2.3, "Cr–S": 2.42}, "neighbours": {"Cr1": "6 S (4 at 2.42 and 2 at 2.43 Å) [CrS₆ octahedron, angles 82 to 98°]", "Cr2": "2 O at 1.96 Å (180° apart) and 4 S at 2.46 Å [CrO₂S₄ octahedron, angles 84 to 96°]", "Cm": "3 O (2 at 2.30 and 1 at 2.39 Å) and 6 S at 2.95 to 3.20 Å", "O": "1 Cr at 1.96 Å and 3 Cm (2 at 2.30 and 1 at 2.39 Å)", "S1": "3 Cr (1 at 2.43 and 2 at 2.46 Å) and 3 Cm (2 at 3.13 and 1 at 3.20 Å)", "S2": "2 Cr at 2.42 Å (98° apart) and 3 Cm (1 at 2.95 and 2 at 2.97 Å)"}, "shortest_distances_of_other_pairs_Å": {"Cr–Cm": 3.45, "Cr–Cr": 3.66, "Cm–Cm": 3.66}, "lowest_mixture_of_other_formulas": [{"formula": "Cr2S3", "space_group": "R-3", "share_of_atoms": 0.5, "formation_energy_eV_per_atom": -1.044, "structure_is_from": "the Materials Project"}, {"formula": "Cm2O2S", "space_group": "P-3m1", "share_of_atoms": 0.5, "formation_energy_eV_per_atom": -3.264, "structure_is_by_analogy": true}], "energy_above_that_mixture_meV_per_atom": -14}, "structure": {"cell": {"a": 11.465, "b": 3.662, "c": 7.861, "beta": 90.37}, "sites": [["Cr", "2a", 0, 0, 0], ["Cr", "2d", 0, 0.5, 0.5], ["Cm", "4i", 0.2336, 0, 0.2926], ["O", "4i", 0.334, 0, 0.5604], ["S", "4i", 0.0453, 0, 0.6986], ["S", "4i", 0.3634, 0, 0.9701]], "relaxed_in": "r²SCAN", "before_relaxation": {"source": "a guess, made by putting other elements into another crystal's structure, with its cell estimated from like compounds, by learned potentials and a fit to DFT's volumes", "space_group": "C2/m", "cell": {"a": 11.489, "b": 3.654, "c": 7.867, "beta": 90.78}, "sites": [["Cr", "2a", 0, 0, 0], ["Cr", "2d", 0, 0.5, 0.5], ["Cm", "4i", 0.2341, 0, 0.2957], ["O", "4i", 0.333, 0, 0.5614], ["S", "4i", 0.0467, 0, 0.6993], ["S", "4i", 0.3618, 0, 0.9694]]}}, "notes_on_the_results": {"notes": ["Through its 6 S, Cr1 shares faces with 2 Cm, edges with 2 Cr and 4 Cm, and corners with 4 Cr (Cr–S–Cr 125°) and 4 Cm. Through its 2 O and 4 S, Cr2 shares faces with 2 Cm, edges with 2 Cr and 4 Cm, and corners with 4 Cr (Cr–S–Cr 125°) and 4 Cm. Through its 3 O and 6 S, Cm shares faces with 2 Cr and 2 Cm, edges with 4 Cr and 4 Cm, and corners with 4 Cr and 4 Cm.", "The formation energy is relative to antiferromagnetic bcc Cr, antiferromagnetic distorted double hcp Cm, O₂ molecules and orthorhombic S₈.", "The relaxed crystal is itself among the listed phases, one built by analogy with a form of GdCrOS₂.", "The magnetic order is undecided, since the lowest states are too close to rank with confidence.", "The gap depends on the order: in r²SCAN and on the same k-points, another state, with a net moment of 4.0 μB per formula unit, has a gap that is 0.13 eV narrower.", "Without a U, the gap in r²SCAN of a compound with moments on an open d shell can be several times too narrow."]}, "run_times": {"relaxation_and_ground_state": ["r²SCAN single point, 8 runs (10 atoms, spin-polarised): from 34 s (60 k-points) to 1.7 min (80 k-points, light settings) on 4 vCPUs (Intel Xeon), summing to 7.1 min.", "r²SCAN single point, 12 runs (spin-polarised): from 19 s (20 atoms, 48 k-points, light settings) to 72 s (20 atoms, 120 k-points) on 16 vCPUs (Intel Xeon), summing to 6.6 min.", "r²SCAN relaxation, 3 runs (spin-polarised): from 74 s (10 atoms, 108 k-points, 6 steps) to 3.2 min (20 atoms, 60 k-points, 7 steps) on 16 vCPUs, summing to 6.1 min.", "r²SCAN single point with band energies, 3 runs (20 atoms, spin-polarised): from 37 s (40 k-points, bands at 15 k-points) to 3.2 min (120 k-points, bands at 133 k-points) on 16 vCPUs (Intel Xeon), summing to 5.8 min.", "r²SCAN+SOC single point with band energies (20 atoms, 40 k-points, bands at 15 k-points): 9.3 min on 16 vCPUs (Intel Xeon).", "Together these used 7.9 vCPU-hours."]}}